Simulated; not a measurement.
{"formula": "SrHfGe2O7", "space_group": "C2", "property": "elastic stiffness", "method": {"name": "r²SCAN, from the stresses under strains of about 1% with the atoms relaxed, at 0 K", "program": "dft", "known_error": "In our tests of r²SCAN on semiconductors and insulators without moments, the bulk modulus was typically 6% from the measured one (167 crystals), and the shear modulus 4%, mostly too high (57)."}, "notes": ["The constants are the independent ones, in Voigt's notation, with x along a and y in the plane of a and b.", "The first three moduli are a polycrystal's, as Hill's means of Reuss's and Voigt's bounds, and they give the sound speeds and the Debye temperature. The hydrostatic bulk modulus is a single crystal's, in the limit of zero pressure. The minimum conductivity is Cahill's estimate of what vibrations alone would carry in the same solid fully disordered, at high temperature, and isn't the crystal's.", "An elastically stable crystal can still have unstable vibrations.", "The values leave out spin–orbit coupling.", "The remaining notes are on the crystal's structure and ground state.", "The gap in r²SCAN is typically 20 to 30% too narrow, by our tests."], "values": {"bulk_modulus_GPa": 122, "shear_modulus_GPa": 55.2, "young_modulus_GPa": 144, "poisson_ratio": 0.3, "elastically_stable": true, "elastic_constants_GPa": {"C11": 239, "C12": 76.5, "C13": 99.2, "C22": 157, "C23": 108, "C33": 196, "C44": 70.8, "C55": 81.3, "C66": 49.9, "C15": -4.6, "C25": 41.6, "C35": 25.2, "C46": 20.1}, "density_g_per_cm3": 5.73, "hydrostatic_bulk_modulus_GPa": 116, "bulk_modulus_bounds_GPa": [116, 129], "shear_modulus_bounds_GPa": [49.4, 60.9], "universal_anisotropy_index": 1.3, "bulk_over_shear_modulus": 2.22, "young_moduli_along_x_y_z_GPa": [176, 83.2, 111], "linear_compressibilities_along_x_y_z_per_TPa": [1.75, 5.1, 1.79], "longitudinal_sound_speed_km_per_s": 5.85, "transverse_sound_speed_km_per_s": 3.1, "mean_sound_speed_km_per_s": 3.47, "debye_temperature_K": 431, "minimum_lattice_thermal_conductivity_W_per_m_K": 1.2}, "structure": {"cell": {"a": 7.2, "b": 8.835, "c": 4.846, "beta": 100.15}, "sites": [["Sr", "2a", 0, 0, 0], ["Hf", "2a", 0, 0.5949, 0], ["Ge", "4c", 0.2165, 0.2713, 0.4275], ["O", "2b", 0, 0.1935, 0.5], ["O", "4c", 0.1224, 0.7771, 0.2628], ["O", "4c", 0.1758, 0.439, 0.235], ["O", "4c", 0.2169, 0.6284, 0.7846]], "relaxed_in": "r²SCAN", "starting_structure": "a calculated one from the Open Quantum Materials Database"}, "ground_state": {"method": "r²SCAN", "program": "dft", "energy_above_hull_meV_per_atom": 10, "magnetic_order": "none"}, "run_times": {"this_property": ["r²SCAN relaxation in a fixed cell for the elastic constants, 9 runs (11 atoms, 128 k-points): from 10 s (2 steps) to 35 s (6 steps) on 16 vCPUs (AMD EPYC), summing to 3.1 min."]}}